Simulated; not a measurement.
{"fragment": "Mo(N(CH3)2)4(NH3)", "formula": "MoC8H27N5", "face": "β-Mo₂N(001)", "about": "Part of a network of reactions for the thermal atomic layer deposition of Mo2N on itself. The slab was cut from the crystal at rev-vdW-DF2's lattice (a = 4.244, c = 7.987 Å), and is 10.3 Å thick, with its lowest 67% of atoms held and Mo and N outermost. In rev-vdW-DF2 it had the lowest surface energy of 12 endings with the film's own formula, of 8 low-index faces that aren't polar, each in its smallest cell. In rev-vdW-DF2's tests of this slab with Cl, CO and an adatom, a finer k-mesh than the energies' moved an energy of adsorption by up to 0.03 eV (1.3%), a wider cell (where the site was the same) by 0.01 eV (0.4%), and more held layers by 0.01 eV (0.6%), where the percentages are of those energies' mean size. In rev-vdW-DF2 3.5% of the bulk crystal's phonon modes are imaginary, down to 125i cm⁻¹, so it may distort, though this slab didn't. By that functional's static energies this ending would take up more N wherever the film is stable, so a lone fragment here binds to a face that would probably be partly covered. Vibrations are taken on a rigid slab, so by the reduced mass the stretch of a bond to one of its N, other than H's, can be a quarter or more too low. The film is taken to be this form of the crystal, though it may grow in another, or be amorphous.", "method": "Plane-wave PAW DFT. rev-vdW-DF2 made the structures and vibrations, from starts that learned potentials proposed, and r²SCAN+rVV10, optB88-vdW and RPBE are single points on those structures. optB88-vdW is close kin to rev-vdW-DF2, so their agreement shows little, and RPBE has no dispersion, so it binds large fragments too weakly. A star marks what is adsorbed. Each fragment is alone in its cell on a clean face, where a film that grows is crowded and rough. Energies are electronic, with no zero-point energy unless they say so. The slab is Mo108N54, with its lowest 108 atoms held, in a cell of 1.62 nm² by 30 Å, with a dipole correction. Its k-mesh is 2×2 shifted for structures and 2×2 shifted for energies, which are extrapolated from a Gaussian smearing of 0.2 eV. Each energy had a search for lower electronic states. rev-vdW-DF2's also tested for a magnet, and the other methods have spin only where it found one. Free molecules and solids were relaxed in rev-vdW-DF2 too, in cells and meshes of their own, and each method has one cutoff for them and the slab. Atoms count as bonded within 1.22 times the sum of their covalent radii plus 0.1 Å, and hollows of different stacking aren't told apart. Wavenumbers are with the slab held still, so by the reduced mass the stretch of a bond to one of its atoms is too low, by up to about half where that atom is much the lighter.", "search": "The learned potential PET-MAD relaxed 112 starts, which were made by docking it at random sites. It then tried 96 changes to the lowest. Another learned potential relaxed 144 more starts. DFT relaxed 4 of the proposed structures.", "known_errors": ["Against 9 binding energies of H, O and small molecules on Ru, Rh and Ir, derived from measurements, the mean absolute error was 0.33 eV (29% of the mean size) in rev-vdW-DF2, 0.49 (43%) in r²SCAN+rVV10, 0.33 (29%) in optB88-vdW and 0.29 (25%) in RPBE. In rev-vdW-DF2, all of them were too strong. RPBE's error is mostly that of NH₃ and two alkanes, which it binds too weakly or not at all. In rev-vdW-DF2, 7 differences between them of over 0.2 eV (0.61 on average) were 25% off, and 100% had the right sign. So rev-vdW-DF2 missed our pass mark (0.2 eV and 25%, with differences under 50% off and 85% right in sign). Trends between faces are barely tested. No measured case had a halogen, a precursor or a large ligand, or was on Mo or a compound.", "In all 26 whole reactions that were checked against tabulated enthalpies (of metal halides, carbonyls and RuO₄), all four methods put the way from the gaseous precursor to the film too far uphill, by a mean 1.6 to 1.9 eV a molecule (47% to 57% of the mean size). Their spread doesn't show this error, and how it's shared among the steps is unknown.", "A random 75 early fragments were searched again, about three times as hard and from another seed. In rev-vdW-DF2 that found a state over 0.1 eV lower (3% of a mean formation energy) in 6 of them, by at most 0.8 eV. The larger ones among them had had about 50 to 65 starts on PET-MAD, where later ones have 112."], "first_starts_that_became_something_else_on_PET-MAD": {"Mo(N(CH3)2)3(NH3)* + N(CH3)2*": 36, "Mo(N(CH3)2)4* + NH3*": 24, "Mo(N(CH3)2)3* + N(CH3)2* + NH3*": 3, "Mo(N(CH3)2)2(NH3)* + 2 N(CH3)2*": 1, "others": 1}, "formation_energy_eV": {"reaction": "Mo(solid) + 8 CH4(g) + 5 NH3(g) → Mo(N(CH3)2)4(NH3)* + 10 H2(g)", "rev-vdW-DF2": 4.85, "r²SCAN+rVV10": 4.93, "optB88-vdW": 4.38, "RPBE": 10.87, "range": "6.49 eV, 104% of their mean size (0.55 eV without RPBE)", "signs": "agree"}, "in_rev-vdW-DF2": {"bonded": "Mo to 4 Mo; N to 1 Mo (×3)", "bonds_to_the_slab_Å": {"Mo1–Mo(s)": [2.91, 2.96, 2.99, 3.24], "N6–Mo(s)": [2.19], "N15–Mo(s)": [2.17], "N24–Mo(s)": [2.17]}, "own_bonds_Å": {"Mo1–N6": 2.23, "C2–N6": 1.47, "N6–C7": 1.48, "Mo1–N15": 2.55, "C11–N15": 1.48, "N15–C16": 1.46, "Mo1–N24": 2.3, "C20–N24": 1.47, "N24–C25": 1.47, "Mo1–N33": 2.07, "C29–N33": 1.45, "N33–C34": 1.45, "Mo1–N38": 2.31}, "bader_charge_e": -0.72, "bader_charges_e": {"Mo1": 1.31, "C2": 0.3, "N6": -1.07, "C7": 0.29, "C11": 0.28, "N15": -1.06, "C16": 0.31, "C20": 0.32, "N24": -1.05, "C25": 0.25, "C29": 0.35, "N33": -1.04, "C34": 0.35, "N38": -1.05}, "work_function_eV": {"clean": 4.16, "with_it": 3.23}, "d_band_centre_of_the_bonded_atoms_when_clean_eV": -0.31, "moment_of_the_cell_μB": 0.96, "largest_move_of_a_slab_atom_Å": 0.18, "wavenumbers_cm-1": "57 63 77 84 96 108 122 132 138 148 165 171 185 196 204 216 222 234 243 247 250 272 274 283 295 298 303 307 311 324 335 354 365 386 414 436 484 493 493 515 523 539 550 599 628 881 885 897 939 971 986 993 1025 1035 1037 1056 1058 1060 1069 1079 1094 1095 1101 1111 1141 1153 1161 1171 1205 1212 1332 1346 1355 1364 1373 1378 1386 1392 1399 1401 1410 1418 1423 1424 1429 1435 1436 1441 1446 1450 1453 1454 1469 1519 1572 1592 2559 2673 2773 2802 2810 2816 2821 2823 2828 2830 2836 2869 2872 2878 2902 2909 2916 2918 3054 3067 3070 3092 3126 3186 3216 3379 3443", "poses_and_their_eV_above_it_on_the_structures_mesh": [["Mo to 4 Mo; N to 1 Mo (×3)", 0.0], ["Mo to 4 Mo and 1 N; N to 1 Mo (×4); H to 1 Mo (×2); C to 1 Mo (×2)", 0.15]], "structure_Å": "Mo1 0.00 0.00 2.01; C2 1.55 -2.71 2.66; H3 2.44 -2.21 2.28; H4 1.68 -3.79 2.42; H5 1.51 -2.63 3.76; N6 0.31 -2.21 2.04; C7 -0.71 -3.16 2.54; H8 -0.72 -3.21 3.64; H9 -0.46 -4.18 2.17; H10 -1.71 -2.92 2.19; C11 -0.67 3.53 2.44; H12 -0.29 4.55 2.23; H13 -1.66 3.44 1.96; H14 -0.84 3.46 3.54; N15 0.31 2.53 1.97; C16 1.59 3.09 2.39; H17 2.45 2.47 2.14; H18 1.61 3.36 3.47; H19 1.77 4.09 1.87; C20 -2.83 1.06 2.56; H21 -3.81 1.36 2.10; H22 -3.03 0.86 3.62; H23 -2.14 1.90 2.49; N24 -2.29 -0.12 1.89; C25 -3.31 -1.15 2.20; H26 -3.12 -2.14 1.74; H27 -4.31 -0.77 1.88; H28 -3.39 -1.35 3.28; C29 0.29 1.10 4.95; H30 0.96 0.62 5.70; H31 -0.49 1.62 5.55; H32 0.86 1.86 4.42; N33 -0.31 0.14 4.05; C34 -1.13 -0.76 4.84; H35 -1.87 -0.21 5.45; H36 -1.66 -1.48 4.21; H37 -0.51 -1.35 5.56; N38 2.16 0.11 2.83; H39 2.17 -0.57 3.60; H40 2.32 1.03 3.24; H41 2.98 -0.09 2.23; Mo(s) -1.86 0.01 -0.23; Mo(s) 2.27 0.03 -0.30; Mo(s) 0.32 -2.01 -0.13; Mo(s) 0.23 2.06 -0.14"}, "doubts": ["Some of these results are doubtful; see the notes after them."], "notes_on_the_results": {"doubts": ["It has a moment in r²SCAN+rVV10 that differs from rev-vdW-DF2's by over 2 μB, so that energy may include the slab's own magnetism.", "In DFT 2 of its 4 starts didn't stay whole, and the lowest of those became Mo(N(CH3)2)4* + NH3*, so this minimum may be a high and short-lived one, whose energy is no guide to how strongly the face binds it."]}, "run_times": ["a search for a fragment's poses with the learned potential PET-MAD (203 atoms): 3,038 s on 16 vCPUs (AMD EPYC).", "relaxations with a learned potential, and not DFT (203 atoms): 44 s on one shared H100.", "rev-vdW-DF2 relaxation of a slab, 5 runs (162 to 203 atoms): 446 to 4,535 s each on 16 vCPUs (AMD EPYC, Intel Xeon).", "rev-vdW-DF2 single point on a slab, with a search for lower electronic states, 3 runs (162 to 203 atoms): 199 to 1,145 s each on 16 vCPUs (AMD EPYC, Intel Xeon).", "r²SCAN+rVV10 single point on a slab, with a search for lower electronic states, 2 runs (162 to 203 atoms): 519 to 2,413 s each on 16 vCPUs (AMD EPYC, Intel Xeon).", "optB88-vdW single point on a slab, with a search for lower electronic states, 2 runs (162 to 203 atoms): 121 to 753 s each on 16 vCPUs (AMD EPYC, Intel Xeon).", "RPBE single point on a slab, with a search for lower electronic states, 2 runs (162 to 203 atoms): 101 to 662 s each on 16 vCPUs (AMD EPYC, Intel Xeon).", "rev-vdW-DF2 force constants of an adsorbate by finite differences in the DFT code, 7 runs (203 atoms): 3,357 to 11,827 s each on 16 vCPUs (AMD EPYC, Intel Xeon)."]}